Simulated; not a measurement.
{"material": "amorphous Hf₇₄Y₁₅Si₁₁ oxynitride with 20% N", "nominal_atomic_percent": {"Hf": 26.91, "N": 12.73, "O": 50.91, "Si": 4.0, "Y": 5.45}, "how_its_cells_were_made": "The learned potential PET-MAD-S 1.6 cooled 6 melts of about 100 atoms (starting temperature 4200 to 4500 K) at 92 to 99 K/ps, with its pressure corrected to DFT's, to 45% of their starting temperature, and then to 300 K in a few ps. VASP, in r²SCAN+rVV10 without spin, then relaxed each glass's atoms and volume at 0 K. Springs kept the hot anions from pairing. So fast a quench leaves more disorder than a real glass has, and the composition may really crystallise or unmix.", "cell": "Number 4 of 6. One cell's values scatter about the glass's.", "atoms_in_the_cell": {"Hf": 28, "N": 13, "O": 52, "Si": 4, "Y": 5}, "structure": {"method": "A learned potential's quench, last relaxed in r²SCAN+rVV10 by our DFT code.", "cubic_cell_side_angstrom": 10.896, "positions_angstrom": {"Hf": [[2.67, 7.44, 5.45], [8.79, 5.53, 6.39], [8.18, 9.37, 6.56], [9.0, 6.48, 3.22], [0.78, 10.67, 7.26], [4.61, 1.38, 1.91], [2.96, 9.23, 2.43], [5.99, 6.67, 1.3], [0.82, 4.56, 5.84], [1.67, 5.35, 8.67], [6.22, 0.42, 5.09], [4.79, 9.43, 10.51], [3.21, 3.83, 3.58], [4.34, 4.75, 6.95], [2.49, 0.69, 10.29], [10.51, 7.85, 7.84], [9.35, 1.62, 5.99], [0.91, 1.46, 3.53], [9.6, 5.79, 0.15], [6.83, 0.9, 9.38], [4.73, 3.66, 10.06], [5.74, 7.64, 4.42], [7.4, 3.16, 0.63], [8.13, 8.97, 10.06], [1.42, 6.47, 2.65], [10.88, 9.52, 4.33], [0.42, 8.92, 10.83], [6.27, 4.31, 4.21]], "N": [[3.78, 10.6, 1.03], [10.57, 5.93, 1.9], [9.44, 9.56, 0.63], [2.58, 5.69, 6.85], [3.93, 8.3, 4.0], [7.7, 10.08, 8.38], [10.27, 9.25, 6.37], [1.2, 7.92, 4.12], [8.38, 7.38, 7.29], [6.55, 3.06, 9.3], [8.22, 0.06, 5.15], [4.71, 0.45, 9.21], [2.08, 8.79, 7.0]], "O": [[4.47, 7.97, 1.02], [2.17, 5.53, 4.39], [9.27, 8.4, 3.64], [5.04, 6.6, 6.1], [8.49, 4.6, 8.29], [2.85, 1.98, 2.82], [8.48, 1.55, 10.33], [8.04, 6.33, 1.34], [0.34, 2.45, 1.91], [0.34, 0.58, 5.4], [6.75, 4.36, 6.53], [4.28, 8.16, 8.75], [2.6, 9.54, 9.78], [10.28, 1.14, 7.71], [6.58, 7.64, 10.27], [9.75, 7.48, 9.85], [2.44, 0.82, 8.01], [7.92, 4.0, 2.74], [6.68, 10.21, 0.02], [1.11, 10.65, 0.59], [9.07, 3.91, 10.88], [0.26, 4.89, 10.05], [1.58, 3.06, 4.71], [4.51, 3.92, 5.14], [5.86, 1.88, 0.43], [5.78, 0.25, 3.2], [3.37, 2.37, 0.21], [5.44, 5.87, 3.15], [1.82, 10.49, 3.48], [8.16, 1.59, 2.04], [6.3, 9.23, 5.59], [2.98, 4.72, 9.96], [10.78, 5.99, 7.23], [5.89, 4.72, 0.52], [4.08, 2.91, 8.0], [7.22, 2.41, 4.54], [1.51, 7.39, 9.17], [1.07, 3.69, 7.71], [5.13, 3.21, 2.84], [9.79, 2.38, 4.07], [6.78, 8.11, 2.7], [10.23, 10.89, 2.93], [4.78, 0.92, 6.42], [7.78, 2.03, 7.39], [10.12, 5.62, 4.74], [1.71, 8.02, 1.34], [9.81, 3.61, 6.36], [7.55, 5.98, 4.68], [0.8, 1.94, 10.14], [0.08, 9.65, 8.94], [5.22, 5.3, 8.66], [2.62, 4.91, 1.99]], "Si": [[8.38, 2.53, 3.34], [2.68, 8.46, 8.54], [7.29, 3.54, 7.9], [4.05, 1.23, 7.84]], "Y": [[10.14, 0.94, 0.75], [1.51, 3.65, 0.56], [10.16, 3.02, 8.85], [8.08, 10.01, 2.51], [6.11, 7.13, 8.11]]}}, "density": {"method": "The volume that VASP's r²SCAN+rVV10 gave after the learned potential's quench.", "known_error": "It was 4% from the measured density (root mean square) in 45 oxide glasses and dense films.", "g_per_cm3": 8.43}, "thermal_conductivity": {"method": "Calculated by the harmonic theory of Allen and Feldman, in r²SCAN+rVV10 without spin, by our plane-wave PAW DFT code. That relaxed the cell's atoms again at its volume, to 0.003 eV/Å, and found its force constants by perturbation theory, at 500 eV and Γ. They were interpolated to 4×4×4 wavevectors, with the long-ranged forces of the Born charges. A mode's diffusivity sums its couplings to the others by the heat flux, and we gave that sum's delta function a Gaussian's standard deviation of 1.1 meV, which is four spacings of the lower half of the modes. The modes have Bose–Einstein statistics, and the structure is frozen at every temperature. Anharmonicity, the long free paths of sound waves, any electrons' heat and a film's interfaces are left out.", "known_error": "It usually reads low, and it failed its check on films. For about 55 bulk oxide glasses at room temperature, it gave a median 0.8 of the measured value, and 0.65 to 1.1 for eight in ten. About a quarter of those were measured as diffusivities, which we multiplied by our own heat capacities. For 19 oxide and nitride films the median was 0.8 too, but that range was 0.5 to 1.6, and it predicted the changes between one laboratory's films no better than assuming none. In–Zn and In–Ga–Zn oxides read 0.45 to 0.75, and no oxide of Hf or Zr could be checked. Other temperatures are nearly unchecked, and the cold values can be much lower still, as Si₃N₄'s was at 100 K.", "at_300_k_w_per_m_k": 0.772, "along_x_y_and_z_at_300_k_w_per_m_k": [0.768, 0.764, 0.785], "by_temperature_w_per_m_k": {"100 K": 0.39, "150 K": 0.532, "200 K": 0.638, "250 K": 0.716, "300 K": 0.772, "400 K": 0.843, "500 K": 0.883, "600 K": 0.907}}, "dielectric_response": {"method": "Perturbation theory in r²SCAN+rVV10 by our DFT code, on a shifted 2×2×2 mesh, with the ions' part from the harmonic modes at Γ. One soft mode can dominate that part in a cell.", "known_error": "These weren't themselves checked against measurements. In 356 oxide cells both constants were a median 2% above those of a method in VASP, whose static constant erred by about 25% against measured oxides. That one was 1.6 to 1.8 times too high for five of nine films with much La or Zr, and only 0.4 to 0.6 of the four highest measured constants, those of Nb₂O₅, SrTa₂O₆, LaLuO₃ and a bismuth borate.", "electronic_dielectric_constant": 4.68, "static_dielectric_constant": 20.0, "mean_born_charges_e": {"Hf": 4.85, "N": -3.05, "O": -2.5, "Si": 3.43, "Y": 3.99}}, "run_times": ["r²SCAN+rVV10 relaxation, perturbation theory with a field and Allen–Feldman sums in our DFT code (102 atoms): 874 s on 16 vCPUs (AMD EPYC)."]}